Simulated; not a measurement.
{"material": "amorphous Ta₀.₇La₀.₃O₂.₂ on Si", "family": "amorphous insulators on silicon, germanium and other cubic channels", "design": {"channel": "Si", "host": "Ta", "guest": "La", "share": 0.3, "nitrogen": 0}, "what": "one cell of amorphous Ta₀.₇La₀.₃O₂.₂", "formula": "La9Ta21O66", "method": "Quenched from the melt with the learned potential PET-MAD, which also gave the vibrations, and relaxed with its cell in r²SCAN (our DFT code). The gap with vibrations is from one snapshot, so its difference from the gap at rest is noisy. A gap is at Γ. It passes over one filled level for every 20 anions, and up to as many empty ones that are spread over fewer than ten atoms. The optical permittivity is from r²SCAN in VASP.", "check_against_measurements": {"summary": "This method failed its check, against internal photoemission from one group on 12 channels and photoemission from seven groups on silicon. Between channels, a change in the insulator's conduction edge over the channel's valence edge was 0.68 eV off (root mean square), where 0.5 was allowed and predicting no change gives 0.70. A change of insulator was 0.69 eV off for electrons, against 0.64, and 0.87 for holes, against 0.92. Without silica, both were about twice as far off as predicting no change. Against internal photoemission, the conduction edges of insulators other than silica lay 0.5 eV too low on silicon, on average, and 0.5 eV too high on germanium. Barriers for holes were 0.7 eV too high on average, and Al₂O₃'s and HfO₂'s on silicon 0.9 to 2.3 eV too high. Nine of the alloy channels weren't compared, SiGe among them. The channel's gap, which the barrier for electrons subtracts, is unchecked, as are the density, the permittivity and the bonds.", "properties": {}}, "caveats": ["By our own rule, a cell is partly crystallised if its cations' strongest Bragg peak is over half a perfect crystal's. Glassy ones have 0.15 to 0.4 of it, and some lie between.", "The hybrid's gaps of these glasses can miss those of real films by about 2 eV either way. Silica's is 9.9 eV against a measured 8.9 (Afanas'ev and Stesmans, 2000)."], "quench_ps": 14.1, "partly_crystallised": false, "density_g_cm3": 7.334, "optical_permittivity_zz": 4.165, "gap_ev": {"r2scan": 4.329, "hse06": 5.413, "dielectric_dependent_pbe0": 6.09, "dielectric_dependent_pbe0_with_vibrations": 5.739}, "cations": {"La": {"anions_around": 7.222, "median_bond_angstrom": 2.491}, "Ta": {"anions_around": 5.81, "median_bond_angstrom": 1.978}}, "largest_force_left_ev_angstrom": 0.022, "structure_from_learned_potential": {"lattice_angstrom": [[11.316, 0.0, 0.0], [0.0, 11.316, 0.0], [0.0, 0.0, 11.316]], "sites_fractional": [["Ta", 0.6327, 0.8758, 0.7723], ["La", 0.4076, 0.8455, 0.5098], ["O", 0.1863, 0.0351, 0.7407], ["La", 0.115, 0.6874, 0.6069], ["O", 0.1941, 0.8688, 0.8857], ["O", 0.3181, 0.0439, 0.4346], ["O", 0.1323, 0.7648, 0.1379], ["Ta", 0.6798, 0.2482, 0.0243], ["O", 0.5405, 0.5463, 0.2532], ["O", 0.476, 0.8345, 0.7418], ["O", 0.5591, 0.1572, 0.3694], ["O", 0.4995, 0.5218, 0.8138], ["Ta", 0.3232, 0.9242, 0.7919], ["O", 0.8014, 0.2547, 0.1459], ["O", 0.0295, 0.55, 0.7445], ["O", 0.7083, 0.1971, 0.692], ["O", 0.6249, 0.397, 0.0866], ["O", 0.7646, 0.8815, 0.4364], ["O", 0.6354, 0.4472, 0.4717], ["O", 0.9472, 0.2178, 0.3367], ["La", 0.8732, 0.6664, 0.8438], ["O", 0.171, 0.1754, 0.0799], ["Ta", 0.6546, 0.0192, 0.4345], ["O", 0.253, 0.5605, 0.8457], ["Ta", 0.8973, 0.5862, 0.3358], ["O", 0.3958, 0.9511, 0.9429], ["Ta", 0.5573, 0.165, 0.7495], ["O", 0.8812, 0.4489, 0.4184], ["O", 0.0052, 0.312, 0.8546], ["O", 0.5003, 0.6073, 0.0448], ["La", 0.7493, 0.3236, 0.3317], ["Ta", 0.1139, 0.4454, 0.8422], ["Ta", 0.7604, 0.8315, 0.2627], ["Ta", 0.6658, 0.5616, 0.1025], ["O", 0.7252, 0.6608, 0.3835], ["O", 0.787, 0.521, 0.217], ["O", 0.9394, 0.074, 0.7561], ["Ta", 0.5516, 0.582, 0.4224], ["O", 0.1927, 0.8341, 0.4478], ["O", 0.5744, 0.2632, 0.8796], ["O", 0.159, 0.498, 0.4967], ["Ta", 0.8707, 0.2446, 0.7787], ["Ta", 0.2651, 0.4478, 0.3902], ["Ta", 0.1456, 0.9878, 0.4143], ["O", 0.5715, 0.9861, 0.569], ["O", 0.4069, 0.0682, 0.729], ["O", 0.2808, 0.5833, 0.2846], ["Ta", 0.2444, 0.3152, 0.1077], ["O", 0.3844, 0.0415, 0.2051], ["O", 0.6655, 0.7404, 0.1548], ["O", 0.5954, 0.9289, 0.3052], ["O", 0.0334, 0.5567, 0.2441], ["O", 0.6204, 0.0224, 0.8414], ["Ta", 0.9528, 0.1548, 0.486], ["Ta", 0.0478, 0.9637, 0.8146], ["O", 0.8062, 0.181, 0.9294], ["O", 0.7768, 0.1302, 0.4579], ["O", 0.925, 0.6833, 0.489], ["O", 0.4531, 0.7197, 0.3548], ["O", 0.1851, 0.3738, 0.2521], ["O", 0.1409, 0.4256, 0.021], ["La", 0.2266, 0.9396, 0.084], ["O", 0.0202, 0.6112, 0.9779], ["Ta", 0.4001, 0.1564, 0.3183], ["Ta", 0.3891, 0.5218, 0.9311], ["O", 0.2733, 0.8151, 0.665], ["O", 0.7727, 0.6092, 0.6629], ["O", 0.9, 0.7509, 0.2568], ["O", 0.4058, 0.5139, 0.4705], ["O", 0.5973, 0.1318, 0.093], ["O", 0.3853, 0.2755, 0.2014], ["O", 0.9274, 0.2599, 0.6117], ["O", 0.363, 0.3691, 0.9857], ["O", 0.7951, 0.3904, 0.7926], ["O", 0.8006, 0.9652, 0.18], ["Ta", 0.4072, 0.6565, 0.1959], ["La", 0.6343, 0.438, 0.6886], ["La", 0.2783, 0.2106, 0.628], ["O", 0.6835, 0.797, 0.9002], ["O", 0.7587, 0.8457, 0.665], ["O", 0.0002, 0.8176, 0.7488], ["O", 0.4812, 0.277, 0.6543], ["O", 0.9846, 0.9856, 0.4717], ["O", 0.323, 0.2867, 0.4258], ["O", 0.3938, 0.8095, 0.1461], ["Ta", 0.1186, 0.6095, 0.1077], ["La", 0.9517, 0.1158, 0.1285], ["O", 0.2903, 0.5994, 0.0699], ["La", 0.5521, 0.9351, 0.0779], ["O", 0.114, 0.0088, 0.2577], ["Ta", 0.7664, 0.7232, 0.5456], ["O", 0.1245, 0.1488, 0.4959], ["O", 0.2081, 0.3548, 0.7482], ["O", 0.5848, 0.6969, 0.5487], ["O", 0.0211, 0.9894, 0.9765], ["O", 0.7473, 0.5698, 0.968]]}, "structure_after_r2scan": {"lattice_angstrom": [[11.705, -0.455, -0.518], [-0.455, 10.821, -0.703], [-0.518, -0.703, 11.004]], "sites_fractional": [["Ta", 0.5977, 0.8449, 0.7508], ["La", 0.3576, 0.8439, 0.4771], ["O", 0.1851, 0.052, 0.7682], ["La", 0.1086, 0.6641, 0.6489], ["O", 0.1694, 0.8433, 0.844], ["O", 0.2969, 0.0531, 0.4306], ["O", 0.1688, 0.7232, 0.1411], ["Ta", 0.6922, 0.2369, 0.9962], ["O", 0.5559, 0.5465, 0.2615], ["O", 0.4333, 0.829, 0.7032], ["O", 0.5544, 0.1683, 0.3918], ["O", 0.4574, 0.5053, 0.7973], ["Ta", 0.3059, 0.926, 0.7777], ["O", 0.8134, 0.2716, 0.1275], ["O", 0.0151, 0.5454, 0.7777], ["O", 0.7078, 0.1513, 0.6345], ["O", 0.6306, 0.3883, 0.0681], ["O", 0.7694, 0.9139, 0.4633], ["O", 0.6283, 0.4466, 0.4821], ["O", 0.996, 0.247, 0.3198], ["La", 0.8965, 0.6638, 0.8983], ["O", 0.2029, 0.1604, 0.0729], ["Ta", 0.6662, 0.0397, 0.454], ["O", 0.2389, 0.5913, 0.9009], ["Ta", 0.8971, 0.5941, 0.3509], ["O", 0.3803, 0.9325, 0.9373], ["Ta", 0.5501, 0.1343, 0.7001], ["O", 0.8602, 0.4433, 0.4048], ["O", 0.0033, 0.2956, 0.8435], ["O", 0.4944, 0.5966, 0.0447], ["La", 0.7002, 0.3328, 0.2983], ["Ta", 0.0972, 0.4446, 0.8761], ["Ta", 0.7972, 0.8796, 0.2734], ["Ta", 0.6595, 0.571, 0.0952], ["O", 0.7423, 0.6642, 0.4344], ["O", 0.7806, 0.539, 0.2128], ["O", 0.9423, 0.0645, 0.7224], ["Ta", 0.5793, 0.5994, 0.4462], ["O", 0.1577, 0.8388, 0.3994], ["O", 0.602, 0.2604, 0.8359], ["O", 0.1837, 0.5006, 0.5272], ["Ta", 0.858, 0.2292, 0.7477], ["Ta", 0.2824, 0.4625, 0.4148], ["Ta", 0.1228, 0.994, 0.3822], ["O", 0.5433, 0.9901, 0.5508], ["O", 0.3883, 0.068, 0.7133], ["O", 0.2928, 0.6221, 0.32], ["Ta", 0.28, 0.3124, 0.1096], ["O", 0.3839, 0.0399, 0.2108], ["O", 0.6862, 0.7533, 0.1632], ["O", 0.6378, 0.9612, 0.2884], ["O", 0.0372, 0.5622, 0.2815], ["O", 0.5917, 0.0131, 0.8162], ["Ta", 0.9503, 0.1794, 0.4499], ["Ta", 0.039, 0.9652, 0.7974], ["O", 0.8091, 0.1651, 0.899], ["O", 0.7827, 0.1606, 0.4058], ["O", 0.9459, 0.6933, 0.513], ["O", 0.4966, 0.7377, 0.376], ["O", 0.2027, 0.3999, 0.2532], ["O", 0.1406, 0.3903, 0.039], ["La", 0.2282, 0.9107, 0.0724], ["O", 0.0228, 0.5539, 0.0131], ["Ta", 0.3985, 0.1629, 0.3409], ["Ta", 0.3658, 0.4981, 0.9211], ["O", 0.2322, 0.8285, 0.6265], ["O", 0.7944, 0.6188, 0.6983], ["O", 0.8978, 0.7579, 0.2766], ["O", 0.4268, 0.5403, 0.4895], ["O", 0.609, 0.1292, 0.0741], ["O", 0.4014, 0.2936, 0.2359], ["O", 0.93, 0.2716, 0.6022], ["O", 0.37, 0.3352, 0.9764], ["O", 0.7968, 0.3793, 0.7815], ["O", 0.8354, 0.9765, 0.1565], ["Ta", 0.4235, 0.6498, 0.215], ["La", 0.6247, 0.4489, 0.7098], ["La", 0.271, 0.2245, 0.6461], ["O", 0.6184, 0.7858, 0.895], ["O", 0.7522, 0.8791, 0.7023], ["O", 0.9574, 0.8051, 0.7272], ["O", 0.4807, 0.2606, 0.6276], ["O", 0.9521, 0.9993, 0.3843], ["O", 0.3106, 0.2963, 0.4427], ["O", 0.4046, 0.7966, 0.1548], ["Ta", 0.1412, 0.5601, 0.1587], ["La", 0.9711, 0.1473, 0.1086], ["O", 0.3118, 0.5247, 0.1135], ["La", 0.5556, 0.9187, 0.071], ["O", 0.115, 0.013, 0.2198], ["Ta", 0.8073, 0.7443, 0.6029], ["O", 0.1061, 0.1362, 0.5141], ["O", 0.2261, 0.3789, 0.7983], ["O", 0.6107, 0.7008, 0.6073], ["O", 0.0132, 0.9781, 0.9592], ["O", 0.7263, 0.5757, 0.9514]]}, "run_times": ["r²SCAN and HSE06 on the channel's crystal in our DFT code (8 atoms): 26 s on 16 vCPUs (Intel Xeon).", "melt, quench and vibrations of the glass with PET-MAD, 6 runs (96 atoms): 793 to 2,011 s each on 4 vCPUs (AMD EPYC, Intel Xeon).", "r²SCAN relaxation of the glass in our DFT code, 6 runs (96 atoms): 142 to 574 s each on 16 vCPUs (AMD EPYC, Intel Xeon).", "levels of the glass in our DFT code, once with HSE06 and twice with dielectric-dependent PBE0, 6 runs (96 atoms): 222 to 411 s each on 16 vCPUs (AMD EPYC, Intel Xeon).", "melt and quench of the insulator on the channel with PET-MAD, 10 runs (213 atoms): 1,100 to 1,289 s each on 16 vCPUs (AMD EPYC).", "r²SCAN relaxation of the stack in our DFT code, 10 runs (213 atoms): 117 to 407 s each on 16 vCPUs (AMD EPYC, Intel Xeon)."]}